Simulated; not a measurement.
{"formula": "CsSnBrF2", "space_group": "Cm", "property": "effective masses", "method": {"name": "r²SCAN+rVV10 without spin–orbit coupling or phonons, as the bare bands' conductivity masses, averaged over each edge's carriers at 300 K", "program": "The DFT code and BoltzTraP2 26.3.1", "known_error": "We have no test on bands as narrow as its holes', whose masses depend strongly on the functional, and whose real carriers often hop as small polarons, while in our tests the electrons' masses of 12 semiconductors were 8% off HSE06's."}, "notes": ["A carrier's mass is the harmonic mean over directions.", "The distance to the next band is the least at one k-point, among the states within 0.1 eV of the edge.", "Spin–orbit coupling on its heavy atoms can change the masses markedly.", "Coordinates of k are in the reciprocal axes of the conventional cell.", "The remaining notes are on the crystal's structure and ground state.", "The gap of a halide in r²SCAN+rVV10 is typically 25 to 35% too narrow, by our tests."], "caution": "The crystal's structure or ground state is in some doubt; see the notes after the results.", "structure": {"cell": {"a": 6.14, "b": 6.254, "c": 7.359, "beta": 109.44}, "sites": [["Cs", "2a", 0, 0, 0], ["Sn", "2a", 0.3686, 0, 0.554], ["Br", "2a", 0.6304, 0, 0.2972], ["F", "4b", 0.098, 0.2822, 0.7236]], "relaxed_in": "r²SCAN+rVV10", "starting_structure": "a calculated one, made by putting other elements into a structure from the Materials Project or the Crystallography Open Database and relaxing it with the learned potential PET-OMat"}, "values": {"electron_mass_mₑ": 0.68, "electron_masses_by_direction_mₑ": {"at 17° from a": 0.49, "along b": 0.6, "at 17° from the normal to the ab plane": 1.4}, "electron_density_of_states_mass_mₑ": 0.72, "effective_density_of_conduction_states_at_300_K_per_cm3": 1.5e+19, "conduction_bottom_at": "zone-boundary point k = (0, 0, 0.5)", "distance_to_the_next_conduction_band_eV": 1.66, "hole_mass_mₑ": 4.8, "hole_masses_by_direction_mₑ": {"along b": 3.0, "along a": 3.8, "normal to the ab plane": 29}, "hole_density_of_states_mass_mₑ": 11, "effective_density_of_valence_states_at_300_K_per_cm3": 9.4e+20, "valence_top_at": "near k = (0.44, 0.46, −0.25)", "distance_to_the_next_valence_band_eV": 0.83}, "ground_state": {"method": "r²SCAN+rVV10", "program": "dft", "energy_above_hull_meV_per_atom": 40, "magnetic_order": "none"}, "notes_on_the_results": {"notes": ["The remaining notes are on the crystal's structure and ground state.", "The crystal's relaxation moved far from the starting structure."]}, "run_times": {"this_property": ["r²SCAN+rVV10 single point with band energies, 2 runs (5 atoms, 72 k-points): 11 s (bands at 1 k-point) and 26 s (bands at 114 k-points) on 4 vCPUs (Intel Xeon).", "r²SCAN+rVV10 single point with band energies, 4 runs (5 atoms, 72 k-points): from 10 s (bands at 320 k-points) to 13 s (bands at 258 k-points) on 16 vCPUs (Intel Xeon), summing to 47 s.", "BoltzTraP2, band interpolation and Boltzmann transport (5 atoms, 2 bands, 627 irreducible k-points): 6 s on 4 vCPUs (AMD EPYC).", "Together these used 15 vCPU-minutes."]}}